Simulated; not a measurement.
{"formula": "Cs2ThU3O12", "space_group": "R-3m", "property": "electric field gradients and quadrupole couplings", "method": {"name": "r²SCAN", "program": "dft", "known_error": "In our tests on 74 crystals, 83 quadrupole couplings of various elements lay typically 10% from the measured ones, and within 25% four times in five, though small ones can be far off."}, "notes": ["The gradients are for atoms at rest. Vzz is the tensor's principal value of largest size. A coupling is the size of eQVzz/h, for the isotope's tabulated quadrupole moment Q (Stone, IAEA, INDC(NDS)-0833, 2021). A site's number counts its element's sites in the structure's order. The gradients are calculated with harder PAW data than usual, which can change the gradients at elements other than U by about a tenth.", "Spin–orbit coupling is left out, which can move the gradients at and beside Th and U. In our tests it moved some heavy elements' by next to nothing, and Bi's in Bi₂Se₃ by over half.", "The remaining notes are on the crystal's structure and ground state.", "Where empty 5f levels set the gap, that in r²SCAN can be far narrower than a hybrid functional's, and we haven't tested it against measurement.", "With spin–orbit coupling a gap in r²SCAN is usually too narrow, so it needn't be nearer the real one than the gap without."], "caution": "Some of these results are doubtful; see the notes after them.", "values": {"sites": {"Cs": {"Vzz_1e21_V_per_m2": -0.23, "asymmetry": 0.0, "isotope": "133Cs", "quadrupole_coupling_size_MHz": 0.019, "highest_NQR_line_MHz": 0.004}, "Th": {"Vzz_1e21_V_per_m2": 12.2, "asymmetry": 0.0, "isotope": "229Th", "quadrupole_coupling_size_MHz": 919, "highest_NQR_line_MHz": 276}, "U": {"Vzz_1e21_V_per_m2": -11.9, "asymmetry": 0.52, "Vzz_axis": "at right angles to c"}, "O1": {"Vzz_1e21_V_per_m2": 2.21, "asymmetry": 0.98, "isotope": "17O", "quadrupole_coupling_size_MHz": 1.37, "highest_NQR_line_MHz": 0.363}, "O2": {"Vzz_1e21_V_per_m2": 1.62, "asymmetry": 0.2, "isotope": "17O", "quadrupole_coupling_size_MHz": 1.0, "highest_NQR_line_MHz": 0.298}}}, "structure": {"cell": {"a": 8.032, "c": 19.448}, "sites": [["Cs", "6c", 0, 0, 0.3817], ["Th", "3a", 0, 0, 0], ["U", "9d", 0.5, 0, 0.5], ["O", "18h", 0.1262, 0.8738, 0.1815], ["O", "18h", 0.1383, 0.8617, 0.9345]], "relaxed_in": "r²SCAN", "starting_structure": "a calculated one from the Alexandria database"}, "ground_state": {"method": "r²SCAN", "program": "dft", "energy_above_hull_meV_per_atom": 30, "magnetic_order": "none"}, "notes_on_the_results": {"notes": ["Where the asymmetry is near 1, Vzz's sign and axis say little."]}, "run_times": {"this_property": ["r²SCAN single point with electric field gradients (18 atoms, 5×5×5 k-mesh, 800 eV cutoff): 2.7 min on 4 vCPUs (Intel Xeon)."]}}